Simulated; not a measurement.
{"formula": "ScPt4In3", "space_group": "I4/mmm", "property": "orbital make-up of the electronic states", "method": {"name": "r²SCAN, with Löwdin's projections of the states", "program": "our DFT code", "known_error": "In our tests on 61 crystals, our DFT code and VASP agreed within 0.05 eV on a centre and 1 point on a share nine times in ten, but another choice of orbitals often changes a share by 10 to 60% of itself, and typically moves a centre by 0.1 eV, or by 0.3 for an early metal's d and 0.7 for a metal's p."}, "notes": ["Our DFT code projects the states on free atoms' orbitals, made orthogonal by Löwdin's method, and our own script averages over energy, so counts and shares are approximate.", "A shell's centre is the mean energy of the middle 80% of its filled states, over all its element's atoms, and its marks are the means around their 10% and 90% points. Its count includes its share of the bonds, so a formally empty shell has one too.", "Energies are from the Fermi level, and states are counted down to −12 eV, or −17 for Sc 3d, In 5s and In 5p. A shell may have gaps between its marks, so its centre is a mean and needn't be a level. Weight in a distant band can pull a mark far out, and the centre too.", "Densities of states are of both spins, and are converged to about 5%, except beside narrow peaks and in dips. Those at the Fermi level are averaged over about 0.1 eV, so beside a steep edge they take in its tail.", "The rest of the states lies in shells that aren't named, such as most elements' outer s, or in no orbital, as between the atoms. Most metals' empty p shells aren't projected on, so their neighbours' counts and shares take in part of that weight.", "The d shell of Sc is wide enough to take in part of the neighbours' states, so its weight in the filled states and at the Fermi level can be too high.", "These states are calculated without spin–orbit coupling, which would split In 5p and Pt 5d."], "values": {"filled_shells": {"Sc 3d": {"electrons_per_atom": 1.8, "centre_eV": -3.06, "lower_mark_eV": -5.9, "upper_mark_eV": -0.4}, "Pt 5d": {"electrons_per_atom": 9.1, "centre_eV": -3.46, "lower_mark_eV": -5.1, "upper_mark_eV": -1.8}, "In 5s": {"electrons_per_atom": 1.0, "centre_eV": -6.99, "lower_mark_eV": -9.5, "upper_mark_eV": -2.3}, "In 5p": {"electrons_per_atom": 2.2, "centre_eV": -4.35, "lower_mark_eV": -8.0, "upper_mark_eV": -0.9}}, "states_at_the_fermi_level_per_eV_per_atom": 0.28, "mean_states_per_eV_per_atom_in_ranges_from_the_fermi_level": {"−1.5 to 0 eV": 0.42, "−0.3 to 0 eV": 0.38, "0 to 0.3 eV": 0.27, "0 to 1.5 eV": 0.37}, "shares_at_the_fermi_level_percent": {"Pt 5d": 37, "In 5p": 26, "Sc 3d": 16, "In 5s": 8, "the rest": 14}, "states_at_the_fermi_level_per_eV_per_atom_of_its_element": {"Sc 3d": 0.35, "Pt 5d": 0.21, "In 5s": 0.057, "In 5p": 0.19}}, "structure": {"cell": {"a": 4.558, "c": 13.568}, "sites": [["Sc", "2a", 0, 0, 0], ["Pt", "8g", 0, 0.5, 0.1237], ["In", "2b", 0, 0, 0.5], ["In", "4e", 0, 0, 0.2499]], "relaxed_in": "r²SCAN", "starting_structure": "a calculated one from the Alexandria database"}, "ground_state": {"method": "r²SCAN", "program": "our DFT code", "energy_above_hull_meV_per_atom": 101, "magnetic_order": "none"}, "notes_on_the_results": {"notes": ["Within 1.5 eV of the Fermi level the density of states, per eV and atom and averaged over about 0.1 eV, is highest (0.63) at −0.65 eV. It stays above half of that from −1.03 to −0.08 eV. Within 1.5 eV of the Fermi level it is lowest (0.27) at +0.20 eV."]}, "run_times": {"this_property": ["Our DFT code, r²SCAN single point with density of states (8 atoms, 8×8×8 k-mesh, 15×15×15 k-mesh for the density of states): 15 s on 16 vCPUs (AMD EPYC)."]}}